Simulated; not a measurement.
{"formula": "CoPt5P", "space_group": "P4/mmm", "property": "magnetic moments under pressure", "method": {"name": "r²SCAN, from cells of slightly less and more volume with the shape and atoms relaxed, at 0 K", "program": "dft", "known_error": "In our tests of r²SCAN on three strongly magnetic metals, the net moment's fall with pressure was within 12% of the measured one in two of them, but three times too small in YFe₂, and in 29 crystals whose d ln m/d ln V was 1 or more, another meta-GGA found no magnetic order in half, and typically differed by a factor of two in the rest."}, "notes": ["The values leave out spin–orbit coupling.", "The remaining notes are on the crystal's structure and ground state.", "r²SCAN can give a metal moments that are too large, or that the real one lacks, and can choose the wrong order."], "structure": {"cell": {"a": 3.88, "c": 6.923}, "sites": [["Co", "1a", 0, 0, 0], ["Pt", "1c", 0.5, 0.5, 0], ["Pt", "4i", 0, 0.5, 0.2885], ["P", "1d", 0.5, 0.5, 0.5]], "relaxed_in": "r²SCAN", "starting_structure": "a calculated one from the Alexandria database"}, "values": {"log_moment_slope_with_log_volume": 0.24, "hydrostatic_bulk_modulus_GPa": 235}, "ground_state": {"method": "r²SCAN", "program": "dft", "energy_above_hull_meV_per_atom": 0, "magnetic_order": "antiferromagnetic"}, "notes_on_the_results": {"notes": ["With 2% less and more volume (steps of 0.02 in ln V), and the shape and atoms relaxed, in the same magnetic order, the pressure changes by +4.95 and −4.46 GPa, which is a bulk modulus of 235 GPa. Each 1% of volume changes a by 0.31% and c by 0.37%.", "The integral of the spin density's size, which is 0.40 μB per atom, changes by −0.49% when squeezed and by +0.45% when stretched, so d ln m/d ln V is 0.24."]}, "run_times": {"this_property": ["r²SCAN relaxation in a fixed cell, 6 runs (28 atoms, 224 k-points, spin-polarised): from 72 s (1 step) to 3.9 min (3 steps) on 16 vCPUs, summing to 14 min."]}}